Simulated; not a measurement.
{"material": "amorphous SiO₂/largely crystalline HfO₂ with an oxide layer of 75% C and 25% Lu", "family": "dipole layers between amorphous silica and largely crystalline hafnia", "design": {"dopant": "Lu", "codopant": "C", "share": 75}, "added_cations_1e14_per_cm2": {"C": 5.44, "Lu": 1.81}, "method": "Learned potentials made this structure. NEP89 quenched the two films, and PET-MAD relaxed them, and then, with every mass set to 25 u, melted the middle of the stack at 5000 K, held it at 3200 K for 4.5 ps, cooled it to 1400 K in 9 ps and then to 100 K, and relaxed it. r²SCAN at 500 eV (PAW, Γ point, dipole correction) then relaxed it for up to 12 steps, towards 0.12 eV/Å. Atoms tagged 0 stayed where the potentials put them, and those tagged 2 moved as one body. The undoped stacks' and crystalline oxides' values were calculated beforehand in the DFT code, with the same PAW files. A threshold shift is the vacuum step of a blank, which is the same stack with a layer of HfO₂, less this stack's. In trials with C alone, no chain of bonds joined the silica to the hafnia in 12 of 16 cells. The shift of such a cell is that of two separate faces with the oxide between them, and not of a bonded gate stack. About half of the carbon was free CO₂.", "check_against_measurements": "This method missed its check: for six elements, differences between mean shifts were 0.32 V off, where 0.25 was allowed and predicting no change gives 0.44. That supports a large change's direction, and not its size. The other quantities are unchecked. No measured shift was compared for C. No measured shift was compared for Lu.", "limits": "There is no silicon channel, gate metal or fixed charge, and the layer was put at the interface by hand. The potentials have no explicit long-range electrostatics. PET-MAD's energies favour large dipoles more than r²SCAN's do, so it probably exaggerates differences between layers. The slab's free faces can set its gap. The melt's height is fixed by an assumed volume for each oxide, which the added thickness mostly repeats.", "note": "This is one small glass. Its step scatters from glass to glass by 0.6 to 1.2 V, depending on the layer, so only the mean of many is a prediction. A state's shares are as the DFT code divides it among the atoms, and another division would give other shares.", "zero_of_the_shifts": "The blank only adds HfO₂ to HfO₂, which should shift nothing, yet its vacuum step lies 0.26 ± 0.05 V from that of the stack with no layer, for an unknown cause. So the zero of these shifts is unsure by about that much, and those from the blank were mostly more negative than the measured ones.", "threshold_shift_of_all_cells_V": {"mean": -0.466, "standard_error": 0.112, "cells": 119, "mean_from_the_stack_with_no_layer": -0.196}, "r2SCAN": {"vacuum_step_hafnia_less_silica_eV": -1.307, "slab_gap_eV": 4.142, "highest_filled_state_shares": {"O": 0.91, "Si": 0.0, "Hf": 0.01, "C": 0.02, "Lu": 0.06}, "lowest_empty_state_shares": {"O": 0.39, "Si": 0.0, "Hf": 0.61, "C": 0.0, "Lu": 0.0}, "threshold_shift_V": 0.017, "largest_force_left_eV_per_angstrom": 0.249, "dopants": {"C": {"effective_coordination_number": 2.64, "oxygen_bond_angstrom": 1.243, "share_of_its_oxygens_on_Si": 0.0, "share_of_its_oxygens_on_Hf": 0.44}, "Lu": {"effective_coordination_number": 5.95, "oxygen_bond_angstrom": 2.229, "share_of_its_oxygens_on_Si": 0.08, "share_of_its_oxygens_on_Hf": 0.54}}, "Si_O_Si_bridges": 48, "oxygens_on_one_Si": 0, "O_O_bonds": 0}, "structure_from_the_learned_potentials": {"cell_angstrom": [10.5, 10.5, 30.0], "elements": "O Si O Si O O O Si Si Si Si O O O O O O O Si O O O O O O O O Si Si O O O Si Si Si Si O O O O O Si O Si Si O O Si O O O Si Si Si O O Si O O O O O O O O O O Si Si O O Si O O O Hf Hf O O O O Hf Hf O O Hf O O O Hf Hf O Hf O O O O O O Hf Hf Hf O Hf Hf O O O O O O O O O Hf Hf Hf O O O O Hf Hf O O O Hf O O Hf O Hf Hf O Hf O O O O Hf O O O O C Lu O O Lu C O O C C O O O O O O O O C C O O O", "tags": "00011100100010000111001100100010110000110000111000011111110011111011111012211122112222122111112111222211121111111112222122222211112121212212222211111111111111111111111", "positions_angstrom": [[5.39, 8.342, 5.78], [2.246, 3.444, 5.864], [2.34, 6.485, 7.848], [2.391, 8.973, 11.494], [9.043, 5.314, 10.587], [6.225, 9.308, 12.565], [1.194, 2.421, 5.146], [0.856, 8.887, 6.362], [7.709, 4.61, 10.007], [4.861, 2.137, 6.478], [2.404, 6.354, 6.219], [0.125, 1.775, 7.471], [9.783, 9.41, 10.22], [1.341, 10.381, 5.925], [5.27, 7.155, 8.095], [6.27, 3.005, 6.49], [5.158, 4.375, 8.339], [3.101, 3.832, 9.722], [1.748, 1.361, 11.138], [5.601, 6.735, 12.576], [3.773, 2.955, 5.571], [7.704, 4.504, 8.374], [8.786, 9.989, 12.577], [3.828, 5.031, 11.863], [3.962, 6.274, 5.85], [1.108, 8.76, 7.96], [2.373, 8.078, 10.133], [6.443, 4.4, 7.343], [5.823, 9.786, 6.394], [7.312, 9.922, 5.805], [7.419, 10.42, 10.374], [1.628, 7.661, 5.624], [5.45, 5.261, 11.913], [6.419, 2.683, 11.558], [0.986, 2.712, 8.451], [5.941, 8.342, 8.951], [6.418, 5.698, 6.351], [5.719, 9.681, 8.022], [2.711, 0.052, 11.221], [0.902, 8.929, 12.194], [4.353, 1.982, 8.029], [0.433, 1.247, 5.968], [5.031, 0.62, 5.92], [8.786, 10.09, 6.357], [10.176, 9.916, 11.727], [5.231, 8.339, 10.391], [3.614, 8.422, 12.434], [1.553, 7.498, 8.861], [9.752, 8.802, 6.094], [9.444, 0.815, 5.506], [1.853, 4.984, 5.529], [2.628, 4.139, 11.24], [0.072, 5.196, 10.08], [5.187, 8.206, 12.007], [0.306, 0.92, 11.751], [2.338, 2.672, 11.916], [7.298, 10.384, 12.004], [5.203, 2.544, 10.464], [0.121, 3.906, 9.098], [8.699, 10.322, 7.973], [7.571, 8.2, 9.105], [6.357, 5.382, 10.542], [6.036, 3.899, 12.597], [0.306, 6.625, 9.377], [1.549, 1.71, 9.581], [2.088, 3.343, 7.463], [1.236, 4.978, 11.207], [8.408, 9.585, 9.374], [4.455, 3.157, 9.145], [7.697, 3.12, 10.661], [6.754, 1.355, 12.397], [5.295, 6.881, 6.494], [5.952, 9.179, 19.252], [7.781, 0.49, 24.85], [7.453, 9.24, 23.036], [2.204, 4.018, 19.637], [7.095, 0.4, 19.079], [6.021, 7.496, 21.253], [10.222, 0.495, 24.799], [4.924, 9.246, 22.84], [5.6, 0.502, 17.181], [7.311, 3.812, 19.356], [1.09, 3.99, 23.325], [2.53, 3.989, 24.852], [4.971, 7.494, 24.798], [8.927, 5.74, 24.425], [6.379, 5.765, 19.383], [7.781, 3.99, 24.854], [2.204, 2.24, 23.037], [10.025, 2.394, 20.698], [2.112, 7.286, 19.102], [9.249, 8.304, 16.453], [4.785, 5.72, 20.657], [5.04, 5.548, 15.495], [2.531, 0.489, 24.851], [1.041, 9.068, 19.183], [3.303, 8.337, 17.59], [8.005, 4.3, 17.598], [7.453, 2.241, 23.038], [3.675, 5.739, 24.426], [3.676, 9.238, 24.425], [6.34, 3.991, 23.326], [8.046, 10.03, 17.299], [10.007, 5.828, 20.687], [7.411, 7.62, 19.712], [2.203, 9.24, 23.037], [3.567, 4.017, 21.107], [0.764, 2.494, 19.167], [5.577, 7.677, 15.382], [0.832, 4.021, 21.237], [0.487, 0.513, 21.07], [8.468, 9.554, 19.842], [6.048, 3.923, 21.133], [6.017, 2.237, 19.094], [4.684, 2.231, 20.66], [1.09, 0.49, 23.326], [8.927, 2.24, 24.427], [10.222, 3.995, 24.795], [10.176, 2.247, 22.841], [1.636, 6.024, 14.782], [7.782, 7.49, 24.851], [1.091, 7.49, 23.323], [8.926, 9.24, 24.426], [2.531, 7.488, 24.849], [10.175, 9.249, 22.84], [10.174, 5.749, 22.84], [4.724, 9.274, 20.797], [8.837, 4.146, 20.648], [6.108, 0.526, 21.108], [8.596, 6.067, 16.961], [2.203, 5.739, 23.037], [10.199, 9.091, 20.727], [6.34, 7.49, 23.325], [3.52, 0.354, 20.629], [6.34, 0.489, 23.325], [3.328, 2.421, 19.13], [7.453, 5.739, 23.039], [10.222, 7.495, 24.796], [8.988, 6.459, 18.941], [3.676, 2.239, 24.427], [4.926, 2.246, 22.843], [4.971, 3.994, 24.798], [4.972, 0.492, 24.797], [4.924, 5.749, 22.842], [5.953, 6.457, 15.45], [3.466, 7.05, 15.564], [3.464, 5.574, 19.071], [0.921, 7.416, 21.138], [1.968, 0.685, 19.174], [10.466, 2.201, 14.686], [8.84, 7.463, 21.175], [9.471, 2.54, 14.198], [5.533, 0.702, 16.034], [8.28, 8.795, 17.075], [0.955, 1.856, 15.186], [2.695, 10.489, 17.308], [10.374, 5.606, 16.097], [7.203, 6.135, 15.491], [5.453, 0.899, 14.908], [2.98, 9.162, 15.557], [1.767, 6.514, 16.911], [3.569, 7.646, 20.479], [1.064, 6.04, 15.908], [2.964, 9.372, 16.804], [0.926, 5.639, 19.241], [8.454, 1.84, 19.593], [7.436, 7.875, 17.573]]}, "structure_after_r2SCAN": {"cell_angstrom": [10.5, 10.5, 30.0], "elements": "O Si O Si O O O Si Si Si Si O O O O O O O Si O O O O O O O O Si Si O O O Si Si Si Si O O O O O Si O Si Si O O Si O O O Si Si Si O O Si O O O O O O O O O O Si Si O O Si O O O Hf Hf O O O O Hf Hf O O Hf O O O Hf Hf O Hf O O O O O O Hf Hf Hf O Hf Hf O O O O O O O O O Hf Hf Hf O O O O Hf Hf O O O Hf O O Hf O Hf Hf O Hf O O O O Hf O O O O C Lu O O Lu C O O C C O O O O O O O O C C O O O", "tags": "00011100100010000111001100100010110000110000111000011111110011111011111012211122112222122111112111222211121111111112222122222211112121212212222211111111111111111111111", "positions_angstrom": [[5.39, 8.342, 5.78], [2.246, 3.444, 5.864], [2.34, 6.485, 7.848], [2.374, 8.997, 11.461], [9.047, 5.318, 10.584], [6.21, 9.366, 12.503], [1.194, 2.421, 5.146], [0.856, 8.887, 6.362], [7.717, 4.616, 10.003], [4.861, 2.137, 6.478], [2.404, 6.354, 6.219], [0.125, 1.775, 7.471], [9.788, 9.422, 10.222], [1.341, 10.381, 5.925], [5.27, 7.155, 8.095], [6.27, 3.005, 6.49], [5.158, 4.375, 8.339], [3.105, 3.835, 9.712], [1.756, 1.374, 11.135], [5.598, 6.765, 12.512], [3.773, 2.955, 5.571], [7.704, 4.504, 8.374], [8.786, 10.007, 12.568], [3.834, 5.044, 11.841], [3.962, 6.274, 5.85], [1.108, 8.76, 7.96], [2.38, 8.077, 10.128], [6.443, 4.4, 7.343], [5.823, 9.786, 6.394], [7.312, 9.922, 5.805], [7.44, 10.478, 10.364], [1.628, 7.661, 5.624], [5.454, 5.283, 11.883], [6.425, 2.709, 11.563], [0.986, 2.712, 8.451], [5.941, 8.342, 8.951], [6.418, 5.698, 6.351], [5.719, 9.681, 8.022], [2.721, 0.061, 11.195], [0.906, 8.946, 12.19], [4.353, 1.982, 8.029], [0.433, 1.247, 5.968], [5.031, 0.62, 5.92], [8.786, 10.09, 6.357], [10.175, 9.938, 11.728], [5.195, 8.359, 10.38], [3.576, 8.43, 12.454], [1.553, 7.498, 8.861], [9.752, 8.802, 6.094], [9.444, 0.815, 5.506], [1.853, 4.984, 5.529], [2.638, 4.142, 11.231], [0.076, 5.193, 10.085], [5.183, 8.241, 12.001], [0.313, 0.935, 11.742], [2.354, 2.678, 11.906], [7.311, 10.426, 11.991], [5.206, 2.553, 10.472], [0.121, 3.906, 9.098], [8.699, 10.322, 7.973], [7.566, 8.219, 9.137], [6.365, 5.394, 10.518], [6.046, 3.937, 12.584], [0.314, 6.623, 9.384], [1.558, 1.715, 9.576], [2.088, 3.343, 7.463], [1.238, 4.97, 11.208], [8.41, 9.607, 9.383], [4.46, 3.156, 9.146], [7.699, 3.13, 10.656], [6.789, 1.395, 12.414], [5.295, 6.881, 6.494], [5.553, 9.944, 18.722], [7.375, 1.227, 24.322], [7.047, 9.977, 22.509], [1.822, 4.762, 19.096], [6.708, 1.138, 18.551], [5.62, 8.246, 20.721], [9.816, 1.232, 24.272], [4.518, 9.984, 22.313], [5.107, 1.33, 16.468], [6.927, 4.523, 18.849], [0.684, 4.727, 22.798], [2.124, 4.726, 24.324], [4.565, 8.232, 24.271], [8.52, 6.477, 23.898], [6.006, 6.502, 18.866], [7.375, 4.727, 24.326], [1.797, 2.977, 22.51], [9.632, 3.15, 20.175], [1.73, 8.042, 18.539], [8.772, 9.069, 15.867], [4.396, 6.471, 20.111], [4.525, 6.326, 15.432], [2.125, 1.226, 24.324], [0.652, 9.813, 18.662], [2.929, 9.138, 17.042], [7.728, 5.014, 17.142], [7.047, 2.978, 22.511], [3.269, 6.476, 23.899], [3.27, 9.976, 23.898], [5.934, 4.729, 22.799], [7.556, 10.767, 16.76], [9.63, 6.574, 20.157], [7.021, 8.376, 19.203], [1.797, 9.977, 22.51], [3.183, 4.77, 20.564], [0.357, 3.245, 18.641], [5.186, 8.332, 14.806], [0.451, 4.771, 20.702], [0.089, 1.254, 20.544], [8.081, 10.298, 19.304], [5.658, 4.656, 20.604], [5.617, 2.955, 18.555], [4.292, 2.967, 20.131], [0.684, 1.227, 22.798], [8.521, 2.978, 23.9], [9.816, 4.732, 24.268], [9.77, 2.984, 22.314], [1.265, 6.624, 14.308], [7.375, 8.227, 24.323], [0.685, 8.227, 22.796], [8.52, 9.977, 23.898], [2.124, 8.226, 24.322], [9.769, 9.986, 22.312], [9.768, 6.486, 22.313], [4.322, 10.018, 20.272], [8.457, 4.899, 20.123], [5.713, 1.262, 20.587], [8.2, 6.797, 16.49], [1.797, 6.476, 22.509], [9.802, 9.829, 20.2], [5.934, 8.227, 22.798], [3.12, 1.096, 20.124], [5.934, 1.227, 22.797], [2.931, 3.153, 18.621], [7.047, 6.476, 22.512], [9.816, 8.232, 24.269], [8.619, 7.246, 18.427], [3.27, 2.976, 23.9], [4.519, 2.983, 22.315], [4.565, 4.731, 24.271], [4.566, 1.229, 24.27], [4.518, 6.486, 22.314], [5.483, 7.129, 15.138], [3.026, 7.872, 14.948], [3.076, 6.329, 18.529], [0.523, 8.156, 20.613], [1.555, 1.43, 18.684], [10.258, 3.682, 14.225], [8.442, 8.204, 20.663], [9.303, 3.905, 13.6], [4.838, 1.593, 15.362], [7.816, 9.535, 16.526], [0.712, 3.449, 14.848], [2.295, 11.285, 16.801], [9.95, 6.351, 15.569], [6.711, 6.734, 15.135], [4.563, 1.85, 14.271], [2.61, 10.003, 15.026], [1.26, 7.451, 16.338], [3.176, 8.396, 19.932], [0.637, 6.793, 15.392], [2.588, 10.179, 16.285], [0.544, 6.394, 18.692], [8.054, 2.582, 19.103], [7.018, 8.601, 17.065]]}, "run_times": ["melt and quench of 2 cells with the learned potential PET-MAD, 64 runs (167 atoms): 2,391 to 5,762 s each on 4 vCPUs (AMD EPYC, Intel Xeon).", "r²SCAN relaxation, 122 runs (167 atoms): 195 to 1,183 s each on 16 vCPUs (AMD EPYC, Intel Xeon).", "HSE06 single point, 4 runs (167 atoms): 502 to 599 s each on 16 vCPUs (AMD EPYC).", "r²SCAN relaxation (167 atoms): 534 s on 16 vCPUs (AMD EPYC)."]}